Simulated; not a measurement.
{"formula": "Li5ReN4", "space_group": "Pmmn", "property": "elastic stiffness", "method": {"name": "r²SCAN, from the stresses under strains of about 1% with the atoms relaxed, at 0 K", "program": "dft", "known_error": "In our tests of r²SCAN on semiconductors and insulators without moments, the bulk modulus was typically 6% from the measured one (167 crystals), and the shear modulus 4%, mostly too high (57)."}, "notes": ["The constants are the independent ones, in Voigt's notation, with x along a and y in the plane of a and b.", "The first three moduli are a polycrystal's, as Hill's means of Reuss's and Voigt's bounds, and they give the sound speeds and the Debye temperature. The hydrostatic bulk modulus is a single crystal's, in the limit of zero pressure. The minimum conductivity is Cahill's estimate of what vibrations alone would carry in the same solid fully disordered, at high temperature, and isn't the crystal's.", "An elastically stable crystal can still have unstable vibrations.", "The values leave out spin–orbit coupling.", "The remaining notes are on the crystal's structure and ground state.", "The gap in r²SCAN is typically 20 to 30% too narrow, by our tests."], "structure": {"origin_choice": 2, "cell": {"a": 6.602, "b": 6.683, "c": 4.866}, "sites": [["Li", "2a", 0.25, 0.25, 0.1983], ["Li", "8g", 0.0127, 0.5514, 0.2553], ["Re", "2b", 0.25, 0.75, 0.7775], ["N", "4e", 0.25, 0.5219, 0.9815], ["N", "4f", 0.5204, 0.25, 0.427]], "relaxed_in": "r²SCAN", "starting_structure": "a calculated one from the Materials Project"}, "values": {"bulk_modulus_GPa": 76.2, "shear_modulus_GPa": 49.6, "young_modulus_GPa": 122, "poisson_ratio": 0.23, "elastically_stable": true, "elastic_constants_GPa": {"C11": 140, "C12": 50.6, "C13": 40.2, "C22": 148, "C23": 36.0, "C33": 145, "C44": 60.6, "C55": 36.6, "C66": 52.8}, "density_g_per_cm3": 4.28, "hydrostatic_bulk_modulus_GPa": 76.2, "bulk_modulus_bounds_GPa": [76.2, 76.2], "shear_modulus_bounds_GPa": [48.9, 50.4], "universal_anisotropy_index": 0.16, "bulk_over_shear_modulus": 1.54, "young_moduli_along_x_y_z_GPa": [117, 126, 130], "linear_compressibilities_along_x_y_z_per_TPa": [4.32, 4.14, 4.67], "longitudinal_sound_speed_km_per_s": 5.77, "transverse_sound_speed_km_per_s": 3.4, "mean_sound_speed_km_per_s": 3.77, "debye_temperature_K": 509, "minimum_lattice_thermal_conductivity_W_per_m_K": 1.4}, "ground_state": {"method": "r²SCAN", "program": "dft", "energy_above_hull_meV_per_atom": 0, "magnetic_order": "none"}, "run_times": {"this_property": ["r²SCAN relaxation in a fixed cell for the elastic constants, 7 runs (20 atoms, 90 k-points): from 5 s (1 step) to 16 s (5 steps) on 16 vCPUs (AMD EPYC), summing to 79 s."]}}